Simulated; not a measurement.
{"step": "CH3C(CH)OH* → CH3C(CH)O* + H*", "face": "Ir(111)", "about": "Part of a network of reactions for the thermal atomic layer deposition of Ir on itself. The slab was cut from the crystal at rev-vdW-DF2's lattice (a = 3.859 Å), and is 11.1 Å thick, with its lowest 67% of atoms held. In rev-vdW-DF2's tests of this slab with Cl, CO and an adatom, a finer k-mesh than the energies' moved an energy of adsorption by up to 0.02 eV (1.0%), a wider cell (where the site was the same) by 0.05 eV (2.3%), and more held layers by 0.06 eV (2.9%), where the percentages are of those energies' mean size.", "method": "Plane-wave PAW DFT in our DFT code. rev-vdW-DF2 made the structures and vibrations, from starts that learned potentials proposed, and r²SCAN+rVV10, optB88-vdW and RPBE are single points on those structures. optB88-vdW is close kin to rev-vdW-DF2, so their agreement shows little, and RPBE has no dispersion, so it binds large fragments too weakly. A star marks what is adsorbed. Each fragment is alone in its cell on a clean face, where a film that grows is crowded and rough. Energies are electronic, with no zero-point energy unless they say so. The slab is Ir96, with its lowest 64 atoms held, in a cell of 1.03 nm² by 30 Å, with a dipole correction. Its k-mesh is 2×2 shifted for structures and 3×3 shifted for energies, which are extrapolated from a Gaussian smearing of 0.2 eV. Each energy had a search for lower electronic states. rev-vdW-DF2's also tested for a magnet, and the other methods have spin only where it found one. Wavenumbers are with the slab held still, so by the reduced mass the stretch of a bond to one of its atoms is too low, by up to about half where that atom is much the lighter. Reactants and products are each at their lowest found, and apart, from runs that aren't among those timed here. Atoms count as bonded within 1.22 times the sum of their covalent radii plus 0.1 Å, and hollows of different stacking aren't told apart.", "search": "The learned potential PET-MAD began 18 scans and 40 guesses with the bonds half made, and refined the lowest, which it also tried at 24 other places. DFT tried 3 of the lowest paths, and a lower one may exist. Moves between sites and conformers are taken to be faster than the step. One calculator jumped between all these structures, which is the likely cause of any warning on its trajectory's energy.", "known_errors": ["Against 15 barriers of small molecules on Ru, Rh, Ir and NiAl, derived from measurements (three are those of functionals that match molecular beams, one of them RPBE), the mean absolute error was 0.41 eV (46% of the mean size) in rev-vdW-DF2, 0.50 (55%) in r²SCAN+rVV10, 0.35 (39%) in optB88-vdW and 0.16 (18%) in RPBE. On average rev-vdW-DF2 put the 7 from the gas 0.56 eV (77%) too low, the 5 splittings on the surface 0.29 eV (31%) too low and the 3 recombinations 0.28 eV (22%) too high. In rev-vdW-DF2, 29 differences between them of over 0.2 eV (0.87 on average) were 58% off, and 86% had the right sign. So rev-vdW-DF2 missed our pass mark (0.2 eV and 25%, with differences under 50% off and 85% right in sign). RPBE met it. Trends between faces are barely tested. No measured case had a halogen, a precursor or a large ligand, or was on Mo or a silicide.", "A random 162 steps were searched again on PET-MAD alone, about three times as hard and from another seed. In rev-vdW-DF2 its top was over 0.1 eV lower (about 14% of a typical barrier) in 24, and that much higher in 11. Only 10 of the lower ones were converged saddles that lead to the products, and those were at most 0.5 eV lower.", "As a test of the program alone, VASP made r²SCAN+rVV10 single points on the same structures for 1099 steps of smaller fragments without spin. Its barriers differed from our DFT code's by a mean 0.004 eV (0.6% of their mean size), and by at most 0.03."], "outcome": "The top is a saddle that was converged on DFT's forces, with a negative curvature along its mode. DFT relaxations from its two sides gave the structures before and after it. Those could stop at 0.05 eV/Å, so either may be a shelf and no true minimum.", "top_above_the_reactants_eV": {"rev-vdW-DF2": 0.54, "r²SCAN+rVV10": 0.66, "optB88-vdW": 0.54, "RPBE": 0.33, "range": "0.33 eV, 64% of their mean size (0.12 eV without RPBE)"}, "reaction_energy_eV": {"rev-vdW-DF2": -0.52, "r²SCAN+rVV10": -0.52, "optB88-vdW": -0.59, "RPBE": -0.68, "range": "0.16 eV, 28% of their mean size (0.07 eV without RPBE)", "signs": "agree"}, "rates": {"about": "By transition-state theory, at kT/h over the highest in free energy of the top and the two sides, with no tunnelling, diffusion or count of equivalent paths. Where two fragments meet, a constant is per site, and is to be multiplied by both coverages. The adsorbate's atoms vibrate harmonically on a rigid slab, with imaginary modes and those under 50 cm⁻¹ raised to that, which understates the entropy of what is loosely bound.", "°C": [200, 300, 400], "forward": {"rev-vdW-DF2_zero_point_change_to_the_top_eV": -0.24, "rev-vdW-DF2_prefactor_over_the_top_at_300_°C_per_s": "6.0e+13", "log10_rate_constant_per_s": {"rev-vdW-DF2": [10.5, 11.2, 11.6], "r²SCAN+rVV10": [9.2, 10.0, 10.7], "optB88-vdW": [10.5, 11.1, 11.6], "RPBE": [12.8, 13.0, 13.1], "range": [3.6, 3.0, 2.4], "range_without_RPBE": [1.3, 1.2, 0.9]}}, "backward": {"rev-vdW-DF2_zero_point_change_to_the_top_eV": -0.14, "rev-vdW-DF2_prefactor_over_the_top_at_300_°C_per_s": "1.2e+13", "log10_rate_constant_per_s": {"rev-vdW-DF2": [3.2, 5.0, 6.2], "r²SCAN+rVV10": [1.9, 3.9, 5.3], "optB88-vdW": [2.5, 4.4, 5.7], "RPBE": [3.8, 5.5, 6.6], "range": [1.9, 1.6, 1.3], "range_without_RPBE": [1.3, 1.1, 0.9]}}}, "in_rev-vdW-DF2": {"apart": {"CH3C(CH)OH*": "C to 2 Ir; C to 1 Ir; O to 1 Ir", "CH3C(CH)O*": "C to 2 Ir; O to 1 Ir", "H*": "H to 1 Ir"}, "along_the_path": {"before": {"eV_against_the_top_on_the_structures_mesh": -0.49, "parting_O8–H9_Å": 0.99, "bonded": "C to 3 Ir; H to 1 Ir; C to 1 Ir"}, "top": {"eV_against_the_top_on_the_structures_mesh": 0.0, "parting_O8–H9_Å": 1.42, "bonded": "C to 3 Ir; H to 1 Ir (×2)"}, "after": {"eV_against_the_top_on_the_structures_mesh": -0.14, "parting_O8–H9_Å": 2.31, "bonded": "C to 3 Ir; H to 1 Ir (×2)"}}, "at_the_top": {"bonds_to_the_slab_Å": {"C1–Ir(s)": [2.04, 2.11, 2.31], "H2–Ir(s)": [1.87], "H9–Ir(s)": [1.74]}, "own_bonds_Å": {"C1–H2": 1.2, "C1–C3": 1.48, "C3–C4": 1.5, "C4–H5": 1.09, "C4–H6": 1.1, "C4–H7": 1.1, "C3–O8": 1.25}, "bader_charge_e": -0.13, "bader_charges_e": {"C1": -0.36, "H2": 0.0, "C3": 0.88, "C4": 0.01, "H5": 0.05, "H6": 0.04, "H7": 0.04, "O8": -1.03, "H9": 0.23}, "work_function_eV": {"clean": 5.75, "with_it": 5.06}, "d_band_centre_of_the_bonded_atoms_when_clean_eV": -2.13, "largest_move_of_a_slab_atom_Å": 0.09, "wavenumbers_cm-1": "625i 47 96 104 119 268 348 387 526 563 616 672 711 875 931 990 992 1200 1335 1359 1409 1423 1587 1986 2943 3004 3063", "structure_Å": "C1 0.00 0.00 1.49; H2 -1.04 0.51 1.80; C3 0.75 0.01 2.76; C4 0.29 0.94 3.84; H5 1.05 1.03 4.62; H6 -0.64 0.54 4.29; H7 0.04 1.93 3.42; O8 1.73 -0.74 2.98; H9 2.19 -1.26 1.73; Ir(s) -0.13 -1.47 0.08; Ir(s) -1.55 0.95 0.05; Ir(s) 1.24 0.94 0.06; Ir(s) 2.63 -1.48 0.07"}}, "run_times": ["a search for a fragment's poses with the learned potential PET-MAD (105 atoms): 325 s on 16 vCPUs (AMD EPYC).", "a search for a step's saddles with the learned potential PET-MAD (105 atoms): 1,092 s on 16 vCPUs (AMD EPYC).", "rev-vdW-DF2 search for a saddle and its ends in our DFT code, with the learned potential PET-MAD choosing the steps (105 atoms): 1,031 s on 16 vCPUs (AMD EPYC).", "rev-vdW-DF2 relaxation of a slab in our DFT code (96 atoms): 58 s on 16 vCPUs (AMD EPYC).", "rev-vdW-DF2 single point on a slab in our DFT code, with a search for lower electronic states, 3 runs (96 to 105 atoms): 37 to 628 s each on 16 vCPUs (AMD EPYC).", "r²SCAN+rVV10 single point on a slab in our DFT code, with a search for lower electronic states, 2 runs (96 to 105 atoms): 237 to 276 s each on 16 vCPUs (AMD EPYC).", "optB88-vdW single point on a slab in our DFT code, with a search for lower electronic states, 2 runs (96 to 105 atoms): 70 to 87 s each on 16 vCPUs (AMD EPYC).", "RPBE single point on a slab in our DFT code, with a search for lower electronic states, 2 runs (96 to 105 atoms): 52 to 64 s each on 16 vCPUs (AMD EPYC).", "rev-vdW-DF2 force constants of an adsorbate by finite differences in our DFT code, 2 runs (105 atoms): 547 to 711 s each on 16 vCPUs (AMD EPYC)."]}